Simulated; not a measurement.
{"formula": "LaC6N9", "space_group": "Cmcm", "property": "shifts of the vibrations at Γ with pressure", "method": {"name": "harmonic modes at Γ, from force constants by perturbation theory in r²SCAN, in cells with 2% less and more volume, with the shape and atoms relaxed", "program": "The DFT code, with our own scripts for the modes and their slopes", "known_error": "In our tests on 14 insulators without moments, half of 62 measured slopes, all under 10 cm⁻¹ per GPa, were met within 0.4, and nine in ten within 1.1."}, "notes": ["A Grüneisen parameter is −d ln ν/d ln V, and a slope is that times the frequency over the bulk modulus, both at zero pressure and 0 K.", "Under 50 cm⁻¹ neither a Grüneisen parameter nor a slope counts as a value, since a small error in the forces can change them much.", "In our tests, two codes' Grüneisen parameters differed by up to 0.15 for lines above 170 cm⁻¹, and mostly by up to 0.4 for those from 90 to 150, and none under 90 was compared. For a line near 90 cm⁻¹ that pressure softens fast, they were −5.9 and −4.4.", "Polar modes are taken at their transverse frequencies.", "The remaining notes are on the crystal's structure and ground state.", "The gap in r²SCAN is typically 20 to 30% too narrow, by our tests."], "values": {"highest_mode_slope_cm-1_per_GPa": 5.2, "highest_mode_gruneisen_parameter": 0.05, "least_gruneisen_parameter_of_modes_from_50_cm-1": -1.2, "modes": [{"frequency_cm-1": 48, "symmetry": "Ag", "allowed_in": "Raman", "gruneisen_parameter": null, "slope_cm-1_per_GPa": null, "kinetic_energy_and_motion": "La 64%, N 26%"}, {"frequency_cm-1": 54, "symmetry": "Au", "allowed_in": "neither Raman nor infrared", "gruneisen_parameter": -1.2, "slope_cm-1_per_GPa": -3.0, "kinetic_energy_and_motion": "N 73%, C 27%; shifts C₂N₃ groups"}, {"frequency_cm-1": 76, "symmetry": "B1u", "allowed_in": "infrared", "gruneisen_parameter": 1.7, "slope_cm-1_per_GPa": 6.2, "kinetic_energy_and_motion": "N 64%, C 35%; shifts C₂N₃ groups"}, {"frequency_cm-1": 79, "symmetry": "B1g", "allowed_in": "Raman", "gruneisen_parameter": 1.0, "slope_cm-1_per_GPa": 3.9, "kinetic_energy_and_motion": "La 45%, N 36%, C 19%"}, {"frequency_cm-1": 82, "symmetry": "B1g", "allowed_in": "Raman", "gruneisen_parameter": -0.3, "slope_cm-1_per_GPa": -1.4, "kinetic_energy_and_motion": "N 65%, C 26%; shifts C₂N₃ groups"}, {"frequency_cm-1": 84, "symmetry": "B3u", "allowed_in": "infrared", "gruneisen_parameter": 0.7, "slope_cm-1_per_GPa": 2.6, "kinetic_energy_and_motion": "N 73%, C 27%; shifts C₂N₃ groups"}, {"frequency_cm-1": 85, "symmetry": "B2g", "allowed_in": "Raman", "gruneisen_parameter": -0.4, "slope_cm-1_per_GPa": -1.7, "kinetic_energy_and_motion": "N 73%, C 27%; shifts C₂N₃ groups"}, {"frequency_cm-1": 86, "symmetry": "B3g", "allowed_in": "Raman", "gruneisen_parameter": 3.1, "slope_cm-1_per_GPa": 12.8, "kinetic_energy_and_motion": "La 49%, N 35%, C 16%"}, {"frequency_cm-1": 95, "symmetry": "B3g", "allowed_in": "Raman", "gruneisen_parameter": 0.8, "slope_cm-1_per_GPa": 3.8, "kinetic_energy_and_motion": "N 64%, C 35%; shifts C₂N₃ groups"}, {"frequency_cm-1": 104, "symmetry": "B2u", "allowed_in": "infrared", "gruneisen_parameter": 0.3, "slope_cm-1_per_GPa": 1.4, "kinetic_energy_and_motion": "N 63%, C 21%, La 16%"}, {"frequency_cm-1": 106, "symmetry": "B1u", "allowed_in": "infrared", "gruneisen_parameter": 0.7, "slope_cm-1_per_GPa": 3.4, "kinetic_energy_and_motion": "N 57%, C 26%, La 17%; shifts C₂N₃ groups"}, {"frequency_cm-1": 114, "symmetry": "Ag", "allowed_in": "Raman", "gruneisen_parameter": 0.0, "slope_cm-1_per_GPa": 0.2, "kinetic_energy_and_motion": "N 72%, C 28%; shifts C₂N₃ groups"}, {"frequency_cm-1": 117, "symmetry": "B3g", "allowed_in": "Raman", "gruneisen_parameter": -0.8, "slope_cm-1_per_GPa": -4.8, "kinetic_energy_and_motion": "N 75%; turns C₂N₃ groups"}, {"frequency_cm-1": 132, "symmetry": "Au", "allowed_in": "neither Raman nor infrared", "gruneisen_parameter": 1.6, "slope_cm-1_per_GPa": 10.3, "kinetic_energy_and_motion": "N 82%, C 18%; turns C₂N₃ groups"}, {"frequency_cm-1": 135, "symmetry": "B1g", "allowed_in": "Raman", "gruneisen_parameter": 0.6, "slope_cm-1_per_GPa": 3.7, "kinetic_energy_and_motion": "N 60%, La 22%, C 18%"}, {"frequency_cm-1": 136, "symmetry": "B2g", "allowed_in": "Raman", "gruneisen_parameter": 1.7, "slope_cm-1_per_GPa": 11.2, "kinetic_energy_and_motion": "N 81%, C 19%; turns C₂N₃ groups"}, {"frequency_cm-1": 136, "symmetry": "B3g", "allowed_in": "Raman", "gruneisen_parameter": 1.7, "slope_cm-1_per_GPa": 10.8, "kinetic_energy_and_motion": "N 65%, C 34%; shifts C₂N₃ groups"}, {"frequency_cm-1": 137, "symmetry": "B3u", "allowed_in": "infrared", "gruneisen_parameter": 0.6, "slope_cm-1_per_GPa": 4.2, "kinetic_energy_and_motion": "N 52%, La 33%, C 16%"}, {"frequency_cm-1": 143, "symmetry": "B2u", "allowed_in": "infrared", "gruneisen_parameter": 0.8, "slope_cm-1_per_GPa": 5.7, "kinetic_energy_and_motion": "N 61%, C 27%; shifts C₂N₃ groups"}, {"frequency_cm-1": 147, "symmetry": "Ag", "allowed_in": "Raman", "gruneisen_parameter": 1.3, "slope_cm-1_per_GPa": 9.2, "kinetic_energy_and_motion": "N 59%, C 38%; shifts C₂N₃ groups"}, {"frequency_cm-1": 152, "symmetry": "B1u", "allowed_in": "infrared", "gruneisen_parameter": 0.7, "slope_cm-1_per_GPa": 5.2, "kinetic_energy_and_motion": "N 62%, C 23%"}, {"frequency_cm-1": 158, "symmetry": "B3u", "allowed_in": "infrared", "gruneisen_parameter": 1.0, "slope_cm-1_per_GPa": 7.7, "kinetic_energy_and_motion": "N 82%, C 18%; turns C₂N₃ groups"}, {"frequency_cm-1": 165, "symmetry": "B1u", "allowed_in": "infrared", "gruneisen_parameter": 0.3, "slope_cm-1_per_GPa": 2.5, "kinetic_energy_and_motion": "N 83%; turns C₂N₃ groups"}, {"frequency_cm-1": 169, "symmetry": "Au", "allowed_in": "neither Raman nor infrared", "gruneisen_parameter": 1.3, "slope_cm-1_per_GPa": 10.3, "kinetic_energy_and_motion": "N 79%, C 21%; turns C₂N₃ groups"}, {"frequency_cm-1": 174, "symmetry": "B2g", "allowed_in": "Raman", "gruneisen_parameter": 0.75, "slope_cm-1_per_GPa": 6.3, "kinetic_energy_and_motion": "N 82%, C 18%; turns C₂N₃ groups"}, {"frequency_cm-1": 178, "symmetry": "B1g", "allowed_in": "Raman", "gruneisen_parameter": 0.45, "slope_cm-1_per_GPa": 3.8, "kinetic_energy_and_motion": "N 82%, C 17%; turns C₂N₃ groups"}, {"frequency_cm-1": 183, "symmetry": "B2u", "allowed_in": "infrared", "gruneisen_parameter": 2.15, "slope_cm-1_per_GPa": 18.9, "kinetic_energy_and_motion": "N 44%, C 32%, La 24%; shifts C₂N₃ groups"}, {"frequency_cm-1": 183, "symmetry": "Ag", "allowed_in": "Raman", "gruneisen_parameter": 1.79, "slope_cm-1_per_GPa": 15.8, "kinetic_energy_and_motion": "N 45%, La 31%, C 23%; shifts C₂N₃ groups"}, {"frequency_cm-1": 190, "symmetry": "B2u", "allowed_in": "infrared", "gruneisen_parameter": 0.06, "slope_cm-1_per_GPa": 0.5, "kinetic_energy_and_motion": "N 81%; bends C₂N₃ groups"}, {"frequency_cm-1": 190, "symmetry": "B1u", "allowed_in": "infrared", "gruneisen_parameter": 0.28, "slope_cm-1_per_GPa": 2.6, "kinetic_energy_and_motion": "N 87%"}, {"frequency_cm-1": 198, "symmetry": "B3g", "allowed_in": "Raman", "gruneisen_parameter": 0.24, "slope_cm-1_per_GPa": 2.3, "kinetic_energy_and_motion": "N 92%; bends C₂N₃ groups"}, {"frequency_cm-1": 198, "symmetry": "Ag", "allowed_in": "Raman", "gruneisen_parameter": 0.25, "slope_cm-1_per_GPa": 2.3, "kinetic_energy_and_motion": "N 87%; bends C₂N₃ groups"}, {"frequency_cm-1": 203, "symmetry": "B3g", "allowed_in": "Raman", "gruneisen_parameter": 0.71, "slope_cm-1_per_GPa": 6.9, "kinetic_energy_and_motion": "N 85%; turns C₂N₃ groups"}, {"frequency_cm-1": 211, "symmetry": "Ag", "allowed_in": "Raman", "gruneisen_parameter": 0.08, "slope_cm-1_per_GPa": 0.8, "kinetic_energy_and_motion": "N 95%; bends C₂N₃ groups"}, {"frequency_cm-1": 216, "symmetry": "Au", "allowed_in": "neither Raman nor infrared", "gruneisen_parameter": 1.11, "slope_cm-1_per_GPa": 11.5, "kinetic_energy_and_motion": "N 75%, C 25%; turns C₂N₃ groups"}, {"frequency_cm-1": 217, "symmetry": "B2u", "allowed_in": "infrared", "gruneisen_parameter": 0.05, "slope_cm-1_per_GPa": 0.5, "kinetic_energy_and_motion": "N 94%; bends C₂N₃ groups"}, {"frequency_cm-1": 221, "symmetry": "B1u", "allowed_in": "infrared", "gruneisen_parameter": 0.62, "slope_cm-1_per_GPa": 6.6, "kinetic_energy_and_motion": "N 85%"}, {"frequency_cm-1": 221, "symmetry": "B1g", "allowed_in": "Raman", "gruneisen_parameter": 0.57, "slope_cm-1_per_GPa": 6.1, "kinetic_energy_and_motion": "N 74%, C 24%; turns C₂N₃ groups"}, {"frequency_cm-1": 223, "symmetry": "B2g", "allowed_in": "Raman", "gruneisen_parameter": 0.57, "slope_cm-1_per_GPa": 6.1, "kinetic_energy_and_motion": "N 73%, C 27%; turns C₂N₃ groups"}, {"frequency_cm-1": 225, "symmetry": "B3g", "allowed_in": "Raman", "gruneisen_parameter": 0.76, "slope_cm-1_per_GPa": 8.3, "kinetic_energy_and_motion": "N 58%, La 33%"}, {"frequency_cm-1": 229, "symmetry": "B3u", "allowed_in": "infrared", "gruneisen_parameter": 0.84, "slope_cm-1_per_GPa": 9.2, "kinetic_energy_and_motion": "N 74%, C 25%; turns C₂N₃ groups"}, {"frequency_cm-1": 231, "symmetry": "Ag", "allowed_in": "Raman", "gruneisen_parameter": 1.1, "slope_cm-1_per_GPa": 12.2, "kinetic_energy_and_motion": "N 83%, C 16%"}, {"frequency_cm-1": 242, "symmetry": "B3u", "allowed_in": "infrared", "gruneisen_parameter": 1.04, "slope_cm-1_per_GPa": 12.1, "kinetic_energy_and_motion": "N 58%, La 25%, C 17%; turns C₂N₃ groups"}, {"frequency_cm-1": 243, "symmetry": "B1g", "allowed_in": "Raman", "gruneisen_parameter": 0.93, "slope_cm-1_per_GPa": 10.8, "kinetic_energy_and_motion": "N 59%, La 22%, C 19%; stretches La–N"}, {"frequency_cm-1": 253, "symmetry": "B2u", "allowed_in": "infrared", "gruneisen_parameter": 0.55, "slope_cm-1_per_GPa": 6.7, "kinetic_energy_and_motion": "N 85%"}, {"frequency_cm-1": 509, "symmetry": "Au", "allowed_in": "neither Raman nor infrared", "gruneisen_parameter": -0.09, "slope_cm-1_per_GPa": -2.2, "kinetic_energy_and_motion": "C 81%, N 19%; bends C₂N₃ groups"}, {"frequency_cm-1": 511, "symmetry": "B3u", "allowed_in": "infrared", "gruneisen_parameter": -0.08, "slope_cm-1_per_GPa": -1.9, "kinetic_energy_and_motion": "C 81%, N 19%; bends C₂N₃ groups"}, {"frequency_cm-1": 515, "symmetry": "B2g", "allowed_in": "Raman", "gruneisen_parameter": -0.09, "slope_cm-1_per_GPa": -2.3, "kinetic_energy_and_motion": "C 81%, N 19%; bends C₂N₃ groups"}, {"frequency_cm-1": 516, "symmetry": "B1g", "allowed_in": "Raman", "gruneisen_parameter": -0.08, "slope_cm-1_per_GPa": -2.1, "kinetic_energy_and_motion": "C 81%, N 19%; bends C₂N₃ groups"}, {"frequency_cm-1": 520, "symmetry": "B3u", "allowed_in": "infrared", "gruneisen_parameter": -0.09, "slope_cm-1_per_GPa": -2.3, "kinetic_energy_and_motion": "C 81%, N 19%; bends C₂N₃ groups"}, {"frequency_cm-1": 521, "symmetry": "B1g", "allowed_in": "Raman", "gruneisen_parameter": -0.07, "slope_cm-1_per_GPa": -1.7, "kinetic_energy_and_motion": "C 80%, N 20%; bends C₂N₃ groups"}, {"frequency_cm-1": 530, "symmetry": "Au", "allowed_in": "neither Raman nor infrared", "gruneisen_parameter": -0.13, "slope_cm-1_per_GPa": -3.4, "kinetic_energy_and_motion": "C 81%, N 19%; bends C₂N₃ groups"}, {"frequency_cm-1": 530, "symmetry": "B1u", "allowed_in": "infrared", "gruneisen_parameter": -0.22, "slope_cm-1_per_GPa": -5.6, "kinetic_energy_and_motion": "C 60%, N 40%; bends C₂N₃ groups"}, {"frequency_cm-1": 532, "symmetry": "B2u", "allowed_in": "infrared", "gruneisen_parameter": -0.18, "slope_cm-1_per_GPa": -4.5, "kinetic_energy_and_motion": "C 60%, N 40%; bends C₂N₃ groups"}, {"frequency_cm-1": 532, "symmetry": "B2g", "allowed_in": "Raman", "gruneisen_parameter": -0.13, "slope_cm-1_per_GPa": -3.2, "kinetic_energy_and_motion": "C 80%, N 20%; bends C₂N₃ groups"}, {"frequency_cm-1": 537, "symmetry": "B1u", "allowed_in": "infrared", "gruneisen_parameter": -0.19, "slope_cm-1_per_GPa": -4.9, "kinetic_energy_and_motion": "C 61%, N 39%; bends C₂N₃ groups"}, {"frequency_cm-1": 540, "symmetry": "B3g", "allowed_in": "Raman", "gruneisen_parameter": -0.18, "slope_cm-1_per_GPa": -4.8, "kinetic_energy_and_motion": "C 60%, N 40%; bends C₂N₃ groups"}, {"frequency_cm-1": 543, "symmetry": "B3u", "allowed_in": "infrared", "gruneisen_parameter": 0.04, "slope_cm-1_per_GPa": 1.1, "kinetic_energy_and_motion": "C 80%, N 20%; bends C₂N₃ groups"}, {"frequency_cm-1": 543, "symmetry": "B3g", "allowed_in": "Raman", "gruneisen_parameter": -0.12, "slope_cm-1_per_GPa": -3.2, "kinetic_energy_and_motion": "C 61%, N 39%; bends C₂N₃ groups"}, {"frequency_cm-1": 545, "symmetry": "Ag", "allowed_in": "Raman", "gruneisen_parameter": -0.12, "slope_cm-1_per_GPa": -3.1, "kinetic_energy_and_motion": "C 61%, N 39%; bends C₂N₃ groups"}, {"frequency_cm-1": 545, "symmetry": "Au", "allowed_in": "neither Raman nor infrared", "gruneisen_parameter": 0.03, "slope_cm-1_per_GPa": 0.7, "kinetic_energy_and_motion": "C 79%, N 21%; bends C₂N₃ groups"}, {"frequency_cm-1": 547, "symmetry": "B1g", "allowed_in": "Raman", "gruneisen_parameter": -0.04, "slope_cm-1_per_GPa": -1.2, "kinetic_energy_and_motion": "C 81%, N 19%; bends C₂N₃ groups"}, {"frequency_cm-1": 547, "symmetry": "B2g", "allowed_in": "Raman", "gruneisen_parameter": -0.04, "slope_cm-1_per_GPa": -1.2, "kinetic_energy_and_motion": "C 80%, N 20%; bends C₂N₃ groups"}, {"frequency_cm-1": 677, "symmetry": "B1u", "allowed_in": "infrared", "gruneisen_parameter": -0.15, "slope_cm-1_per_GPa": -5.0, "kinetic_energy_and_motion": "C 71%, N 29%; bends C₂N₃ groups"}, {"frequency_cm-1": 683, "symmetry": "B3g", "allowed_in": "Raman", "gruneisen_parameter": -0.16, "slope_cm-1_per_GPa": -5.1, "kinetic_energy_and_motion": "C 71%, N 29%; bends C₂N₃ groups"}, {"frequency_cm-1": 684, "symmetry": "Ag", "allowed_in": "Raman", "gruneisen_parameter": -0.15, "slope_cm-1_per_GPa": -5.0, "kinetic_energy_and_motion": "C 71%, N 29%; bends C₂N₃ groups"}, {"frequency_cm-1": 685, "symmetry": "B2u", "allowed_in": "infrared", "gruneisen_parameter": -0.13, "slope_cm-1_per_GPa": -4.4, "kinetic_energy_and_motion": "C 70%, N 30%; bends C₂N₃ groups"}, {"frequency_cm-1": 694, "symmetry": "Ag", "allowed_in": "Raman", "gruneisen_parameter": -0.1, "slope_cm-1_per_GPa": -3.2, "kinetic_energy_and_motion": "C 72%, N 28%; bends C₂N₃ groups"}, {"frequency_cm-1": 694, "symmetry": "B2u", "allowed_in": "infrared", "gruneisen_parameter": -0.1, "slope_cm-1_per_GPa": -3.2, "kinetic_energy_and_motion": "C 72%, N 28%; bends C₂N₃ groups"}, {"frequency_cm-1": 972, "symmetry": "B3g", "allowed_in": "Raman", "gruneisen_parameter": -0.02, "slope_cm-1_per_GPa": -0.8, "kinetic_energy_and_motion": "N 83%, C 17%; stretches C–N symmetrically"}, {"frequency_cm-1": 975, "symmetry": "B1u", "allowed_in": "infrared", "gruneisen_parameter": -0.02, "slope_cm-1_per_GPa": -0.7, "kinetic_energy_and_motion": "N 84%, C 16%; stretches C–N symmetrically"}, {"frequency_cm-1": 976, "symmetry": "Ag", "allowed_in": "Raman", "gruneisen_parameter": -0.01, "slope_cm-1_per_GPa": -0.5, "kinetic_energy_and_motion": "N 84%, C 16%; stretches C–N symmetrically"}, {"frequency_cm-1": 976, "symmetry": "B2u", "allowed_in": "infrared", "gruneisen_parameter": -0.01, "slope_cm-1_per_GPa": -0.6, "kinetic_energy_and_motion": "N 84%, C 16%; stretches C–N symmetrically"}, {"frequency_cm-1": 993, "symmetry": "B2u", "allowed_in": "infrared", "gruneisen_parameter": 0.13, "slope_cm-1_per_GPa": 6.2, "kinetic_energy_and_motion": "N 85%, C 15%; stretches C–N symmetrically"}, {"frequency_cm-1": 994, "symmetry": "Ag", "allowed_in": "Raman", "gruneisen_parameter": 0.13, "slope_cm-1_per_GPa": 6.2, "kinetic_energy_and_motion": "N 84%, C 15%; stretches C–N symmetrically"}, {"frequency_cm-1": 1385, "symmetry": "B3u", "allowed_in": "infrared", "gruneisen_parameter": 0.15, "slope_cm-1_per_GPa": 10.3, "kinetic_energy_and_motion": "N 98%; stretches C–N antisymmetrically"}, {"frequency_cm-1": 1385, "symmetry": "B1g", "allowed_in": "Raman", "gruneisen_parameter": 0.16, "slope_cm-1_per_GPa": 10.4, "kinetic_energy_and_motion": "N 98%; stretches C–N antisymmetrically"}, {"frequency_cm-1": 1387, "symmetry": "Au", "allowed_in": "neither Raman nor infrared", "gruneisen_parameter": 0.12, "slope_cm-1_per_GPa": 8.0, "kinetic_energy_and_motion": "N 98%; stretches C–N antisymmetrically"}, {"frequency_cm-1": 1389, "symmetry": "B3u", "allowed_in": "infrared", "gruneisen_parameter": 0.13, "slope_cm-1_per_GPa": 8.5, "kinetic_energy_and_motion": "N 98%; stretches C–N antisymmetrically"}, {"frequency_cm-1": 1391, "symmetry": "B2g", "allowed_in": "Raman", "gruneisen_parameter": 0.11, "slope_cm-1_per_GPa": 7.4, "kinetic_energy_and_motion": "N 98%; stretches C–N antisymmetrically"}, {"frequency_cm-1": 1394, "symmetry": "B1g", "allowed_in": "Raman", "gruneisen_parameter": 0.12, "slope_cm-1_per_GPa": 7.8, "kinetic_energy_and_motion": "N 98%; stretches C–N antisymmetrically"}, {"frequency_cm-1": 2227, "symmetry": "Au", "allowed_in": "neither Raman nor infrared", "gruneisen_parameter": 0.09, "slope_cm-1_per_GPa": 9.8, "kinetic_energy_and_motion": "C 65%, N 35%; stretches C–N"}, {"frequency_cm-1": 2228, "symmetry": "B1g", "allowed_in": "Raman", "gruneisen_parameter": 0.1, "slope_cm-1_per_GPa": 11.1, "kinetic_energy_and_motion": "C 65%, N 35%; stretches C–N"}, {"frequency_cm-1": 2231, "symmetry": "B2g", "allowed_in": "Raman", "gruneisen_parameter": 0.07, "slope_cm-1_per_GPa": 7.1, "kinetic_energy_and_motion": "C 65%, N 35%; stretches C–N"}, {"frequency_cm-1": 2235, "symmetry": "B3u", "allowed_in": "infrared", "gruneisen_parameter": 0.11, "slope_cm-1_per_GPa": 11.8, "kinetic_energy_and_motion": "C 65%, N 35%; stretches C–N"}, {"frequency_cm-1": 2240, "symmetry": "B3u", "allowed_in": "infrared", "gruneisen_parameter": 0.12, "slope_cm-1_per_GPa": 12.6, "kinetic_energy_and_motion": "C 65%, N 35%; stretches C–N"}, {"frequency_cm-1": 2252, "symmetry": "B1g", "allowed_in": "Raman", "gruneisen_parameter": 0.1, "slope_cm-1_per_GPa": 10.4, "kinetic_energy_and_motion": "C 65%, N 35%; stretches C–N"}, {"frequency_cm-1": 2296, "symmetry": "B3g", "allowed_in": "Raman", "gruneisen_parameter": 0.05, "slope_cm-1_per_GPa": 5.2, "kinetic_energy_and_motion": "C 66%, N 34%; stretches C–N"}, {"frequency_cm-1": 2298, "symmetry": "Ag", "allowed_in": "Raman", "gruneisen_parameter": 0.06, "slope_cm-1_per_GPa": 6.3, "kinetic_energy_and_motion": "C 66%, N 34%; stretches C–N"}, {"frequency_cm-1": 2300, "symmetry": "B1u", "allowed_in": "infrared", "gruneisen_parameter": 0.04, "slope_cm-1_per_GPa": 4.7, "kinetic_energy_and_motion": "C 66%, N 34%; stretches C–N"}, {"frequency_cm-1": 2304, "symmetry": "B2u", "allowed_in": "infrared", "gruneisen_parameter": 0.1, "slope_cm-1_per_GPa": 10.6, "kinetic_energy_and_motion": "C 66%, N 34%; stretches C–N"}, {"frequency_cm-1": 2307, "symmetry": "Ag", "allowed_in": "Raman", "gruneisen_parameter": 0.09, "slope_cm-1_per_GPa": 10.4, "kinetic_energy_and_motion": "C 66%, N 34%; stretches C–N"}, {"frequency_cm-1": 2317, "symmetry": "B2u", "allowed_in": "infrared", "gruneisen_parameter": 0.05, "slope_cm-1_per_GPa": 5.2, "kinetic_energy_and_motion": "C 66%, N 34%; stretches C–N"}], "bulk_modulus_GPa": 21, "percent_change_of_axes_for_1_percent_of_volume": {"a": -0.11, "b": 0.51, "c": 0.6}}, "structure": {"cell": {"a": 7.965, "b": 11.714, "c": 10.372}, "sites": [["La", "4c", 0, 0.2131, 0.25], ["C", "8g", 0.1408, 0.9137, 0.25], ["C", "16h", 0.1418, 0.3556, 0.5497], ["N", "4c", 0, 0.9696, 0.25], ["N", "8f", 0, 0.3412, 0.0098], ["N", "8g", 0.2284, 0.3692, 0.25], ["N", "16h", 0.225, 0.1349, 0.0949]], "relaxed_in": "r²SCAN", "starting_structure": "a calculated one from the Materials Project"}, "ground_state": {"method": "r²SCAN", "program": "dft", "energy_above_hull_meV_per_atom": 279, "magnetic_order": "none"}, "notes_on_the_results": {"notes": ["A separate calculation of its harmonic spectrum, by frozen waves, found no imaginary mode at its own wavevectors."]}, "run_times": {"this_property": ["r²SCAN relaxation in a fixed cell, 6 runs (32 atoms, 96 k-points): from 15 s (2 steps) to 30 s (6 steps) on 16 vCPUs (AMD EPYC), summing to 2.3 min.", "r²SCAN DFPT Γ-point phonons with their ground state, 3 runs (32 atoms, 24 k-points): 31 s to 2.2 min each on 16 vCPUs, summing to 3.3 min.", "Together these used 89 vCPU-minutes."]}}